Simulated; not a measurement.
{"formula": "GaF3", "space_group": "R-3c", "property": "relaxed structure and ground state", "method": {"name": "B3LYP", "program": "dft", "in_general": "The crystal is relaxed with density functional theory in a plane-wave PAW code, using B3LYP, a hybrid functional that was fitted to molecules, with a fifth of exact exchange, with spin. DFT starts from a learned potential's guess (PET-MAD or PET-OMat) where that lies near the starting structure, and from the starting structure too where the guess goes far. A few collinear magnetic orders are tried wherever a moment survives, and the relaxation keeps the starting symmetry unless such an order lowers it. All this is at 0 K, for perfectly ordered crystals, without zero-point energy, spin–orbit coupling, a Hubbard U or long-range dispersion forces. Here r²SCAN relaxes each crystal first and searches its magnetic orders. B3LYP then relaxes it again on a coarser k-mesh, and its energy is corrected to the usual mesh by the change that r²SCAN shows between the two. In HSE06, where we tested it, that leaves an error of about 2 meV per atom in an insulator, and up to 20 in a metal. Where both functionals give a crystal no moments and a gap of over 0.15 eV, and r²SCAN shows that the coarser mesh displaces its structure, that is corrected in the same way."}, "structure": {"cell": {"a": 5.149, "c": 13.142}, "sites": [["Ga", "6b", 0, 0, 0], ["F", "18e", 0.4114, 0, 0.25]], "relaxed_in": "B3LYP", "starting_structure": "a measured one from the Crystallography Open Database", "before_relaxation": {"space_group": "R-3c", "cell": {"a": 5.012, "c": 12.99}, "sites": [["Ga", "6b", 0, 0, 0], ["F", "18e", 0.3924, 0, 0.25]]}}, "values": {"volume_Å3_per_atom": 12.57, "density_g_per_cm3": 4.18, "formation_energy_eV_per_atom": -2.838, "band_gap_eV": 7.39, "least_direct_gap_eV": 7.39, "magnetic_order": "none"}, "measured": ["Measured at an unlisted temperature: a = 5.012 Å and c = 12.990 Å (Zeitschrift für Kristallographie - New Crystal Structures 216, 18, 2001; COD 8100893). The relaxed volume is 6.8% larger. In the measured cell, the relaxed fractional coordinates put every atom within 0.10 Å of its measured place."], "notes_on_the_results": {"notes": ["Relaxed GaF₃: space group R-3c, 8 atoms in the primitive cell, 12.57 Å³ per atom, 4.18 g/cm³", "Neighbours: Ga has 6 F at 1.90 Å [GaF₆ octahedron]. F has 2 Ga at 1.90 Å (152° apart). The shortest Ga–Ga distance is 3.69 Å.", "Formation energy: −2.838 eV per atom, from α-Ga (space group Cmce) and F₂ molecules.", "Magnetism: no moments.", "r²SCAN had relaxed the crystal to 11.53 Å³ per atom.", "Band gap (B3LYP): 7.39 eV, direct, at Γ. On this structure r²SCAN's gap is 5.75 eV, and direct."]}, "run_times": {"this_calculation": ["r²SCAN single point, 4 runs (8 atoms): from 5 s (50 k-points) to 8 s (7×7×7 k-mesh) on 4 vCPUs, summing to 25 s.", "r²SCAN relaxation (8 atoms, 100 k-points, 6 steps): 7 s on 4 vCPUs (AMD EPYC).", "B3LYP relaxation (8 atoms, 50 k-points, 8 steps): 33 s on 16 vCPUs (AMD EPYC).", "r²SCAN single point with band energies, 2 runs (8 atoms, 108 k-points): 4 s (bands at 3 k-points) and 7 s (bands at 65 k-points) on 4 vCPUs (Intel Xeon).", "B3LYP single point (8 atoms, 4×4×4 k-mesh): 6 s on 16 vCPUs (AMD EPYC).", "Together these used 13 vCPU-minutes."]}}